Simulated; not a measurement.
{"formula": "C13H17FO2", "space_group": "C2", "property": "effective masses", "method": {"name": "r²SCAN+rVV10 without spin–orbit coupling or phonons, as the bare bands' conductivity masses, averaged over each edge's carriers at 300 K", "program": "The DFT code and BoltzTraP2 26.3.1"}, "notes": ["A carrier's mass is the harmonic mean over directions.", "The distance to the next band is the least at one k-point, among the states within 0.1 eV of the edge.", "A density-of-states mass gives the effective density of states at 300 K, and can lie under the conductivity mass where a band isn't parabolic.", "Values are capped at 50 mₑ. A heavier mass is only rough, and the interpolation's noise can make it far too light.", "Coordinates of k are in the reciprocal axes of the conventional cell.", "The remaining notes are on the crystal's structure and ground state.", "In a crystal of molecules, the gap in r²SCAN+rVV10 was typically 35 to 45% narrower than by G₀W₀ in our tests."], "structure": {"cell": {"a": 16.561, "b": 5.742, "c": 12.509, "beta": 102.43}, "sites": [["C", "4c", 0.0381, 0, 0.3819], ["C", "4c", 0.0591, 0.9649, 0.1896], ["C", "4c", 0.096, 0.913, 0.3103], ["C", "4c", 0.1095, 0.6518, 0.3268], ["C", "4c", 0.1142, 0.3356, 0.9095], ["C", "4c", 0.1238, 0.369, 0.8029], ["C", "4c", 0.1396, 0.5108, 0.985], ["C", "4c", 0.158, 0.5747, 0.7729], ["C", "4c", 0.1754, 0.0503, 0.3414], ["C", "4c", 0.1692, 0.605, 0.6571], ["C", "4c", 0.1749, 0.7154, 0.9589], ["C", "4c", 0.184, 0.7462, 0.8517], ["C", "4c", 0.2411, 0.4545, 0.6404], ["H", "4c", 0.0006, 0.8712, 0.1633], ["H", "4c", 0.0225, 0.9167, 0.6417], ["H", "4c", 0.0292, 0.1886, 0.3744], ["H", "4c", 0.0476, 0.1511, 0.1766], ["H", "4c", 0.0499, 0.5621, 0.3063], ["H", "4c", 0.0637, 0.9608, 0.4679], ["H", "4c", 0.0878, 0.1774, 0.9342], ["H", "4c", 0.1008, 0.9088, 0.1379], ["H", "4c", 0.1043, 0.2329, 0.7426], ["H", "4c", 0.113, 0.5407, 0.6004], ["H", "4c", 0.1391, 0.6099, 0.4114], ["H", "4c", 0.1481, 0.5839, 0.2735], ["H", "4c", 0.1691, 0.2332, 0.3186], ["H", "4c", 0.1952, 0.8469, 0.021], ["H", "4c", 0.1985, 0.8579, 0.567], ["H", "4c", 0.2111, 0.905, 0.8287], ["H", "4c", 0.2323, 0.2679, 0.6478], ["O", "4c", 0.182, 0.842, 0.6371], ["O", "4c", 0.2247, 0.0202, 0.4516], ["F", "4c", 0.1301, 0.4785, 0.0885]], "relaxed_in": "r²SCAN+rVV10", "starting_structure": "a measured one from the Crystallography Open Database"}, "values": {"electron_mass_mₑ": 4.7, "electron_masses_by_direction_mₑ": {"along b": 1.7, "at 6° from the normal to the bc plane": 21, "at 6° from c": "over 50"}, "electron_density_of_states_mass_mₑ": 5.4, "effective_density_of_conduction_states_at_300_K_per_cm3": 3.2e+20, "conduction_bottom_at": "zone-boundary point k = (1, 0, 0)", "distance_to_the_next_conduction_band_eV": 0.09, "hole_mass_mₑ": "over 50", "hole_masses_by_direction_mₑ": {"along b": 25, "at 23° from the normal to the ab plane": "over 50", "at 10° from [10−1]": "over 50"}, "hole_density_of_states_mass_mₑ": 16, "effective_density_of_valence_states_at_300_K_per_cm3": 1.6e+21, "valence_top_at": "zone-boundary point k = (1, 0, −0.5)", "distance_to_the_next_valence_band_eV": 0.0}, "ground_state": {"method": "r²SCAN+rVV10", "program": "dft", "energy_above_hull_meV_per_atom": 185, "magnetic_order": "none"}, "notes_on_the_results": {"notes": ["Electrons, whose edge lies at the zone-boundary point k = (1, 0, 0): 1.74 mₑ along b, 21.1 at 6° from the normal to the bc plane and 110 at 6° from c, with a harmonic mean of 4.74. Their density-of-states mass, with all bands and valleys, is 5.43 mₑ. At the edge's own wavevector, the next band lies 0.20 eV higher. Among the states within 0.1 eV of the edge, that vertical distance falls to about 0.09 eV.", "The valence band comes within 0.02 eV of its top at the zone-boundary point k = (1, 0, 0) too.", "Holes, whose edge lies at the zone-boundary point k = (1, 0, −0.5): 24.6 mₑ along b, 98 at 23° from the normal to the ab plane and 480 at 10° from [10−1], with a harmonic mean of 57. Their band comes within 0.02 eV of that edge at the zone-boundary point k = (1, 0, 0), where the gap counts as direct. Their density-of-states mass, with all bands and valleys, is 15.8 mₑ. At the edge's own wavevector, the next band lies 0.11 eV lower. Among the states within 0.1 eV of the edge, that vertical distance falls to zero.", "The remaining notes are on the crystal's structure and ground state.", "Its volume ends 7% smaller than in the measured structure from which it began. The calculation leaves out thermal and zero-point expansion."], "on_the_method": {"known_error": "We have no test on crystals of molecules or on bands as narrow as its electrons' and holes', whose masses depend strongly on the functional, and whose real carriers often hop as small polarons."}}, "run_times": {"this_property": ["r²SCAN+rVV10 single point with band energies, 4 runs (66 atoms, 25 k-points): from 35 s (bands at 35 k-points) to 4.0 min (bands at 320 k-points) on 16 vCPUs (Intel Xeon), summing to 7.8 min.", "BoltzTraP2, band interpolation and Boltzmann transport (66 atoms, 5 bands, 128 irreducible k-points): 3 s on 4 vCPUs (AMD EPYC).", "Together these used 2.1 vCPU-hours."]}}